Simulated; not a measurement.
{"formula": "Na2Ni3O6", "space_group": "P-1", "property": "band gap", "method": {"name": "HSE06, without phonons or spin–orbit coupling", "program": "dft", "known_error": "In our tests on 44 magnetic insulators of 3d metals, HSE06 missed the measured gap, mostly an edge of absorption, by 0.7 eV on average, and was usually too wide."}, "notes": ["The least direct gap is taken within one spin.", "HSE06 can hold up moments and open a false gap in a compound that is really a metal, as many with one d electron or a mixed valence are.", "Coordinates of k are in the reciprocal axes of the conventional cell.", "The remaining notes are on the crystal's structure and ground state.", "r²SCAN+U can choose the wrong magnetic order, or give one to a crystal that really has none."], "caution": "Some of these results are doubtful; see the notes after them.", "structure": {"cell": {"a": 4.904, "b": 4.908, "c": 5.603, "alpha": 81.61, "beta": 73.6, "gamma": 62.41}, "sites": [["Na", "2i", 0.1683, 0.6719, 0.5015], ["Ni", "1a", 0, 0, 0], ["Ni", "2i", 0.3349, 0.3325, 0.9996], ["O", "2i", 0.0604, 0.3353, 0.8159], ["O", "2i", 0.2637, 0.0068, 0.1828], ["O", "2i", 0.4135, 0.6449, 0.8105]], "relaxed_in": "r²SCAN+U (U = 2.4 eV on Ni)", "starting_structure": "a calculated one from the Alexandria database"}, "values": {"band_gap_eV": 0.14, "gap_type": "indirect", "valence_top_at": "zone-boundary point k = (0, 0.5, 0)", "conduction_bottom_at": "zone-boundary point k = (0, 0.5, 0.5)", "least_direct_gap_eV": 0.22, "least_direct_gap_at": "zone-boundary point k = (0, 0.5, 0.5)", "sizes_of_the_largest_moments_within_atomic_spheres_μB": {"Ni": 0.85}}, "ground_state": {"method": "r²SCAN+U", "program": "dft", "energy_above_hull_meV_per_atom": 21, "band_gap_eV": 0.0, "magnetic_order": "ferromagnetic", "kind_of_order_is_decided_in_this_method": false}, "notes_on_the_results": {"notes": ["Those differ slightly, which adds to the error of any difference between the runs, and can by itself fail a check.", "Both edges belong to the majority spin.", "The remaining notes are on the crystal's structure and ground state.", "Another structure of this formula, one built by analogy with a form of Li₂Ni₃O₆, in space group C2/m, lies 21 meV per atom below the crystal.", "The magnetic order is undecided, since the lowest states are too close to rank with confidence.", "The crystal comes out as a metal with its U, which suits insulators: a U favours moments, and an order of charges or orbitals that would open a gap can be missed."]}, "run_times": {"this_property": ["HSE06 single point with band energies, 3 runs (11 atoms, 168 k-points, spin-polarised): from 61 s (bands at 15 k-points) to 2.8 min (bands at 7 k-points) on 16 vCPUs, summing to 6.0 min.", "PBEsol+U single point, 4 runs (11 atoms, 3×3×3 k-mesh, spin-polarised): 8 to 15 s each on 4 vCPUs (Intel Xeon), summing to 43 s.", "PBEsol+U search for the lowest filling of the orbitals (11 atoms, 3×3×3 k-mesh, spin-polarised, light settings): 50 s on 4 vCPUs (Intel Xeon).", "PBEsol+U single point, 2 runs (11 atoms, 3×3×3 k-mesh, spin-polarised): 16 to 17 s each on 4 vCPUs (Intel Xeon).", "Together these used 1.8 vCPU-hours."]}}